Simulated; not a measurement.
{"formula": "Ba2AlMoO6", "space_group": "I4/mmm", "property": "band gap", "method": {"name": "HSE06, without phonons or spin–orbit coupling", "program": "dft", "known_error": "In our one test on a magnet of a 4d or 5d metal HSE06's gap was about 2 eV wider than the measured one, and in 44 magnetic insulators of 3d metals it missed by 0.7 eV on average."}, "notes": ["Whether the gap is direct is judged in the zone of the magnetic cell, which is twice as large as the crystal's primitive cell and folds its bands.", "An atomic sphere holds only a third to three quarters of a 4d or 5d ion's spin.", "The remaining notes are on the crystal's structure and ground state.", "The gap in r²SCAN+U may be too narrow, but a U on Mo or W can also open a gap in a crystal that is really a metal.", "r²SCAN+U can choose the wrong magnetic order, or give one to a crystal that really has none.", "A U can give moments to a compound with one d electron that really has none, as it does the metal SrVO₃, and VO₂, whose ions really pair."], "caution": "Some of these results are doubtful; see the notes after them.", "values": {"band_gap_eV": 1.39, "gap_type": "direct", "least_direct_gap_eV": 1.39, "sizes_of_the_largest_moments_within_atomic_spheres_μB": {"Mo": 0.5}}, "structure": {"cell": {"a": 5.653, "c": 7.846}, "sites": [["Ba", "4d", 0, 0.5, 0.25], ["Al", "2a", 0, 0, 0], ["Mo", "2b", 0, 0, 0.5], ["O", "4e", 0, 0, 0.2555], ["O", "8h", 0.2443, 0.2443, 0]], "relaxed_in": "r²SCAN+U (U = 2.7 eV on Mo)", "starting_structure": "a calculated one from the Alexandria database"}, "ground_state": {"method": "r²SCAN+U", "program": "dft", "energy_above_hull_meV_per_atom": 59, "band_gap_eV": 0.86, "magnetic_order": "antiferromagnetic"}, "notes_on_the_results": {"notes": ["HSE06 can hold up moments and open a false gap in a compound of a 4d or 5d metal that is really a metal, as many ruthenates and molybdates are."]}, "run_times": {"this_property": ["HSE06 single point with band energies (20 atoms, 32 k-points, bands at 1 k-point, spin-polarised): 28 s on 16 vCPUs (AMD EPYC)."]}}